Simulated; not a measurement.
{"stack_from_the_bottom_up": "Ru(0001) | PtAl(001)", "subject": "The electrical resistance and the adhesion of a clean, sharp join of two conductors, as at the floor of a via in a chip's wiring.", "series": ["Sharp joins with Ru(0001) (what changes is the other conductor, and with it the match of the lattices)", "Sharp joins with PtAl(001) (what changes is the other conductor, and with it the match of the lattices)"], "method": {"structure": "Plane-wave PAW r²SCAN in our DFT code, at 0 K, with a smooth cutoff centred on 570 eV and no spin–orbit coupling. The slab has 139 atoms and 95 Å², with vacuum beyond it and a dipole correction. Its crystals share one plane lattice, at which each bulk was relaxed along the normal. Each lead's outer planes keep that bulk's spacing, and the upper ones move as one block. The rest was relaxed with 10 k-points in the plane and 0.2 eV of Gaussian smearing, without spin.", "search": "The learned potentials PET-MAD-XS and PET-MAD proposed forms, in 360 relaxations and short anneals. Those varied each crystal's translation and twin, and the number of each lead's atoms at its face (by whole formula units), which come from or go to its bulk. 2 of 2 independent searches ended within 0.01 J/m² of PET-MAD's lowest. r²SCAN relaxed 6 forms, and the lowest that kept both leads' crystals whole is given. The faces, their terminations and orientation, and the repeat were chosen, and not searched. The interfaces were kept sharp, so mixing and reaction weren't tried.", "resistance": "Landauer transmission at zero bias between two semi-infinite perfect crystals, from plane-wave PAW DFT in our DFT code, in r²SCAN, PBEsol, LAK (the meta-GGA of Lebeda, Aschebrock and Kümmel) and PBEsol+SOC (with spin–orbit coupling), all on one structure. The junction's potential comes from a slab of 310 atoms, with about 15 Å or more of each crystal, k-points that span 57 Å or more, Fermi–Dirac occupations at 300 K and no search for lower electronic states. Each crystal's potential comes from a bulk run of its own. The plane waves fade out smoothly around 570 eV in r²SCAN, 360 eV in PBEsol, 570 eV in LAK and 360 eV in PBEsol+SOC. The conductance per area, G, is averaged over the electrons' energies at 300 K, with the atoms at rest, and is summed over 693 inequivalent k-points in r²SCAN, which the program refined. With G₁ and G₂ the perfect crystals' ballistic conductances, the specific resistance is 1/G − (1/G₁ + 1/G₂)/2, a formula that takes the arriving electrons' directions to be randomised. 1 fΩ m² is 10⁻¹⁵ Ω m².", "adhesion": "The work of adhesion parts two materials. A bare lead is left with a perfect, pure face, for which any atoms come from or go to its bulk. Each half keeps the stack's plane lattice, and was shaken and relaxed by r²SCAN, with no search for reconstructions. The energies are single points with 20 k-points and 0.15 eV of smearing, extrapolated to none, each with a search for lower electronic states, which tries other magnetic orders in r²SCAN only. PBEsol and RPBE use r²SCAN's structures, scaled evenly to their own mean volume of the two leads."}, "checks_and_errors": {"resistance": "This method missed its lab check. On sharp joins of 27 pairs of elemental metals, the main method differed from the resistances measured in cold, mostly sputtered multilayers by a factor of 1.8 on average, with 16 too high, and several off by over threefold. A magnet counted by a quarter of the sum of its two spins' resistances. Without the 4 pairs that mix most in those samples the mean factor was 1.6. Where two pairs' measurements differ by over 75%, it ordered them rightly 83% of the time. Through a layer of h-BN it was many orders of magnitude under the one measurement, whose transferred sheet may not have been in clean contact. We found no usable measurement for a conducting liner, a residue or a compound's join. As a second code, SIESTA with TBtrans repeated 88 of our smaller junctions in PBEsol, on the same structures and by the same formula. Of those, 53 had a liner or residue, and 81 were drawn at random. It gave no result on 2 more. It hadn't finished 2 more. Our DFT code's whole resistance differed from SIESTA's by a median 1.9%, and by at most 17%.", "adhesion": "Works of adhesion missed our lab check, on 12 similar pairs, nearly all with Cu. Clean cells at 0 K differed from the measurements, most of which were made hot, by 99% of their size on average (10 too high).", "our_tests_of_these_stacks": "In 12 stacks, longer leads with refined k-points moved the resistance by under 4%, but by 9% through graphene. In eight, denser k-points moved the work by under 1%. Relaxing 4 Å more of each lead moved the work by up to 3%, and the resistance by up to 4% in six joins and by 5, 9 and 21% through three crystalline films. In 12 joins drawn at random, a search of twice the effort from another seed found a form over 0.01 J/m² lower once, by 0.02 J/m². Another orientation can change both values far more. ", "limits": "A real join is often rough, mixed or contaminated. A small repeat has no widely spaced misfit dislocations, and fixes the crystals' orientation and strain."}, "layers_in_r²SCAN": {"lower Ru": {"crystal": "hcp", "surface_cells": 15, "principal_strains_in_the_plane_percent": [1.0, -0.9], "strain_along_the_normal_percent": 0.0}, "upper PtAl": {"crystal": "B20", "surface_cells": 4, "principal_strains_in_the_plane_percent": [0.9, -1.0], "strain_along_the_normal_percent": 0.1, "least_angle_between_its_closest_rows_and_those_of_the_crystal_below_deg": 7}, "atoms_added_to_the_lower_and_the_upper_lead's_perfect_face": [0, 0]}, "resistance": {"by_method": {"r²SCAN": {"specific_resistance_fOhm_m2": 8.02, "conductance_per_fOhm_m2": 0.09289, "perfect_crystal's_ballistic_conductance_per_fOhm_m2": {"lower Ru": 1.68, "upper PtAl": 0.204}, "percent_of_channels_reflected": {"lower Ru": 94.5, "upper PtAl": 54.5}, "percent_that_must_reflect_for_want_of_a_channel_at_the_same_wavevector_of_this_cell": {"lower Ru": 88.0, "upper PtAl": 0.0}, "program's_estimate_of_the_k_sum's_error_in_the_conductance_percent": 0.9}, "PBEsol": {"specific_resistance_fOhm_m2": 7.81, "conductance_per_fOhm_m2": 0.09537, "perfect_crystal's_ballistic_conductance_per_fOhm_m2": {"lower Ru": 1.67, "upper PtAl": 0.21}, "percent_of_channels_reflected": {"lower Ru": 94.3, "upper PtAl": 54.7}, "percent_that_must_reflect_for_want_of_a_channel_at_the_same_wavevector_of_this_cell": {"lower Ru": 87.0, "upper PtAl": 0.0}, "program's_estimate_of_the_k_sum's_error_in_the_conductance_percent": 0.8}, "LAK": {"specific_resistance_fOhm_m2": 8.6, "conductance_per_fOhm_m2": 0.08696, "perfect_crystal's_ballistic_conductance_per_fOhm_m2": {"lower Ru": 1.69, "upper PtAl": 0.192}, "percent_of_channels_reflected": {"lower Ru": 94.9, "upper PtAl": 54.7}, "percent_that_must_reflect_for_want_of_a_channel_at_the_same_wavevector_of_this_cell": {"lower Ru": 89.0, "upper PtAl": 0.0}, "program's_estimate_of_the_k_sum's_error_in_the_conductance_percent": 0.8}, "PBEsol+SOC": {"specific_resistance_fOhm_m2": 8.5, "conductance_per_fOhm_m2": 0.08772, "perfect_crystal's_ballistic_conductance_per_fOhm_m2": {"lower Ru": 1.65, "upper PtAl": 0.193}, "percent_of_channels_reflected": {"lower Ru": 94.7, "upper PtAl": 54.5}, "percent_that_must_reflect_for_want_of_a_channel_at_the_same_wavevector_of_this_cell": {"lower Ru": 88.0, "upper PtAl": 1.0}, "change_in_the_resistance_on_every_other_k_point_percent": 14.6}}, "range_across_methods_as_percent_of_their_mean": 9.6, "what_it_adds_to_a_via_of_10_by_10_nm_in_r²SCAN_ohm": 80.2, "specific_resistance_if_the_join_scattered_every_electron_at_random_from_r²SCAN's_leads_fOhm_m2": 2.74}, "adhesion": {"lower Ru | upper PtAl": {"work_of_adhesion_J_m2": {"r²SCAN": 2.97, "PBEsol": 3.24, "RPBE": 2.39}, "work_functions_of_the_parted_faces_in_r²SCAN_eV": {"lower half": 4.96, "upper half": 4.54}}}, "other_low_forms": [{"r²SCAN_energy_over_the_given_form_J_m2": 0.023, "r²SCAN_specific_resistance_fOhm_m2": 10.2}], "with_copper_for_comparison": {"Cu(111) | Ru(0001)": {"specific_resistance_fOhm_m2": {"r²SCAN": 1.05, "PBEsol": 1.06, "LAK": 1.04}, "work_of_adhesion_J_m2": {"r²SCAN": 3.33, "PBEsol": 3.56, "RPBE": 2.57}}, "Cu(111) | PtAl(001)": {"specific_resistance_fOhm_m2": {"r²SCAN": 6.68, "PBEsol": 6.32, "LAK": 7.16, "PBEsol+SOC": 7.03}, "work_of_adhesion_J_m2": {"r²SCAN": 2.32, "PBEsol": 2.5, "RPBE": 1.7}}}, "bonds_and_charges_in_r²SCAN": {"lower Ru | upper PtAl": {"spacing_of_the_two_first_layers_A": 2.18, "their_ranges_of_heights_A": [0.25, 0.16], "pairs_of_the_two_materials": {"Ru-Al": {"shortest_A": 2.44, "within_3.19_A": {"per_nm2": 20.0, "mean_A": 2.79}}, "Ru-Pt": {"shortest_A": 2.51, "within_3.37_A": {"per_nm2": 21.0, "mean_A": 2.92}}}, "atoms_at_the_interface": {"lower Ru": {"Ru": {"atoms": 15, "mean_bader_charge_e": -0.14}}, "upper PtAl": {"Pt": {"atoms": 4, "mean_bader_charge_e": -2.1}, "Al": {"atoms": 4, "mean_bader_charge_e": 2.13}}}}, "the leads' deeper relaxed planes": {"lower Ru": {"Ru": {"atoms": 30, "mean_bader_charge_e": 0.01}}, "upper PtAl": {"Pt": {"atoms": 12, "mean_bader_charge_e": -2.13}, "Al": {"atoms": 12, "mean_bader_charge_e": 2.22}}}, "net_bader_charge_e_per_nm2": {"lower Ru": -1.9, "upper PtAl": 1.9}}, "notes": ["In LAK and PBEsol+SOC: a crystal has few channels. ", "In PBEsol+SOC: the sum over k-points may be over 5% off."], "structure": {"about": "The relaxed slab. Its first 30 atoms and its next 24 are perfect crystal, which the lower and the upper lead continue.", "cell_A": [[9.7549, 0.0, 0.0], [0.1875, 9.7513, 0.0], [0.0, 0.0, 33.0]], "atoms_A": [["Ru", -0.003, -0.002, 8.63], ["Ru", 0.698, 2.598, 8.63], ["Ru", 1.398, 5.198, 8.63], ["Ru", 2.098, 7.799, 8.63], ["Ru", 2.611, 0.648, 8.63], ["Ru", 3.312, 3.248, 8.63], ["Ru", 4.012, 5.848, 8.63], ["Ru", 4.712, 8.449, 8.63], ["Ru", 5.225, 1.298, 8.63], ["Ru", 5.925, 3.898, 8.63], ["Ru", 6.626, 6.498, 8.63], ["Ru", 7.326, 9.099, 8.63], ["Ru", 7.839, 1.948, 8.63], ["Ru", 8.539, 4.548, 8.63], ["Ru", 9.24, 7.148, 8.63], ["Ru", 0.594, 8.237, 6.5], ["Ru", 1.107, 1.086, 6.5], ["Ru", 1.808, 3.686, 6.5], ["Ru", 2.508, 6.287, 6.5], ["Ru", 3.208, 8.887, 6.5], ["Ru", 3.721, 1.736, 6.5], ["Ru", 4.421, 4.336, 6.5], ["Ru", 5.122, 6.937, 6.5], ["Ru", 5.822, 9.537, 6.5], ["Ru", 6.335, 2.386, 6.5], ["Ru", 7.035, 4.986, 6.5], ["Ru", 7.736, 7.587, 6.5], ["Ru", 8.248, 0.436, 6.5], ["Ru", 8.949, 3.036, 6.5], ["Ru", 9.649, 5.637, 6.5], ["Al", 9.004, 8.088, 22.811], ["Al", 8.91, 3.212, 22.811], ["Al", 4.126, 8.088, 22.811], ["Al", 4.033, 3.212, 22.811], ["Pt", 0.032, 0.764, 22.812], ["Pt", 0.126, 5.64, 22.812], ["Pt", 4.909, 0.764, 22.812], ["Pt", 5.003, 5.64, 22.812], ["Pt", 7.37, 1.692, 24.324], ["Pt", 7.464, 6.567, 24.324], ["Pt", 2.493, 1.692, 24.324], ["Pt", 2.586, 6.567, 24.324], ["Al", 6.589, 9.005, 24.332], ["Al", 6.495, 4.13, 24.332], ["Al", 1.712, 9.005, 24.332], ["Al", 1.618, 4.13, 24.332], ["Al", 0.05, 1.69, 25.252], ["Al", 0.144, 6.566, 25.252], ["Al", 4.928, 1.69, 25.252], ["Al", 5.022, 6.566, 25.252], ["Pt", 9.022, 9.014, 25.253], ["Pt", 8.929, 4.138, 25.253], ["Pt", 4.145, 9.014, 25.253], ["Pt", 4.051, 4.138, 25.253], ["Ru", 0.561, 8.268, 14.9], ["Ru", 1.057, 1.136, 15.005], ["Ru", 1.831, 3.757, 14.885], ["Ru", 2.508, 6.338, 14.889], ["Ru", 3.198, 8.853, 15.023], ["Ru", 3.767, 1.747, 15.076], ["Ru", 4.44, 4.333, 15.123], ["Ru", 5.135, 6.915, 15.058], ["Ru", 5.833, 9.509, 15.032], ["Ru", 6.347, 2.312, 14.87], ["Ru", 7.008, 4.917, 14.914], ["Ru", 7.752, 7.565, 14.969], ["Ru", 8.318, 0.418, 14.967], ["Ru", 8.96, 3.036, 15.047], ["Ru", 9.634, 5.666, 15.048], ["Ru", 0.011, 0.007, 12.841], ["Ru", 0.699, 2.609, 12.9], ["Ru", 1.38, 5.228, 12.887], ["Ru", 2.097, 7.838, 12.853], ["Ru", 2.623, 0.666, 12.959], ["Ru", 3.339, 3.24, 12.94], ["Ru", 4.032, 5.826, 12.916], ["Ru", 4.716, 8.432, 12.943], ["Ru", 5.196, 1.271, 12.886], ["Ru", 5.893, 3.879, 12.858], ["Ru", 6.615, 6.499, 12.913], ["Ru", 7.325, 9.094, 12.926], ["Ru", 7.867, 1.938, 12.913], ["Ru", 8.555, 4.538, 12.943], ["Ru", 9.24, 7.137, 12.895], ["Ru", 0.589, 8.237, 10.746], ["Ru", 1.121, 1.095, 10.757], ["Ru", 1.816, 3.685, 10.765], ["Ru", 2.518, 6.285, 10.768], ["Ru", 3.221, 8.896, 10.766], ["Ru", 3.715, 1.733, 10.766], ["Ru", 4.41, 4.337, 10.766], ["Ru", 5.119, 6.938, 10.767], ["Ru", 5.821, 9.527, 10.777], ["Ru", 6.344, 2.372, 10.765], ["Ru", 7.043, 4.98, 10.773], ["Ru", 7.737, 7.582, 10.774], ["Ru", 8.245, 0.436, 10.764], ["Ru", 8.95, 3.043, 10.761], ["Ru", 9.64, 5.636, 10.753], ["Pt", 6.489, 8.091, 17.256], ["Pt", 6.538, 3.387, 17.172], ["Pt", 1.699, 7.842, 17.169], ["Pt", 1.472, 2.978, 17.245], ["Al", 7.19, 0.845, 17.112], ["Al", 7.542, 5.762, 17.139], ["Al", 2.427, 0.576, 17.095], ["Al", 2.545, 5.354, 17.126], ["Al", 8.973, 8.083, 17.58], ["Al", 8.876, 3.225, 17.94], ["Al", 4.086, 7.994, 17.706], ["Al", 4.024, 3.128, 17.706], ["Pt", 9.69, 0.665, 17.818], ["Pt", 0.145, 5.62, 18.009], ["Pt", 4.801, 0.722, 17.902], ["Pt", 4.959, 5.576, 17.918], ["Pt", 7.359, 1.728, 19.51], ["Pt", 7.481, 6.625, 19.543], ["Pt", 2.509, 1.621, 19.505], ["Pt", 2.622, 6.527, 19.508], ["Al", 6.564, 9.078, 19.531], ["Al", 6.49, 4.215, 19.548], ["Al", 1.666, 8.976, 19.459], ["Al", 1.626, 4.098, 19.522], ["Al", 0.068, 1.656, 20.326], ["Al", 0.157, 6.576, 20.384], ["Al", 4.919, 1.684, 20.36], ["Al", 5.026, 6.568, 20.357], ["Pt", 9.013, 9.015, 20.359], ["Pt", 8.937, 4.125, 20.4], ["Pt", 4.115, 8.985, 20.379], ["Pt", 4.048, 4.108, 20.373], ["Pt", 6.543, 8.113, 21.917], ["Pt", 6.452, 3.228, 21.918], ["Pt", 1.669, 8.094, 21.911], ["Pt", 1.581, 3.202, 21.92], ["Al", 7.357, 0.778, 21.929], ["Al", 7.444, 5.66, 21.936], ["Al", 2.471, 0.757, 21.93], ["Al", 2.57, 5.636, 21.929]]}, "run_times": ["r²SCAN relaxation of a bulk crystal, in our DFT code (2 atoms): 9 s on 8 vCPUs (AMD EPYC).", "r²SCAN relaxation of a bulk crystal, in our DFT code (8 atoms): 18 s on 16 vCPUs (Intel Xeon).", "r²SCAN relaxation of the bulk crystals on their common plane lattice, in our DFT code (8 atoms): 189 s on 16 vCPUs (Intel Xeon).", "search for the stack's forms with the learned potentials PET-MAD-XS and PET-MAD, 2 runs (139 atoms): 663 to 766 s each on 16 vCPUs (AMD EPYC, Intel Xeon).", "r²SCAN relaxation of the stack, in our DFT code, 6 runs (137 to 139 atoms): 999 to 2,306 s each on 16 vCPUs (AMD EPYC, Intel Xeon).", "r²SCAN single point of a strained bulk crystal, in our DFT code, 2 runs (2 to 8 atoms): 64 to 150 s each on 16 vCPUs (AMD EPYC, Intel Xeon).", "r²SCAN single point, in our DFT code, 2 runs (139 atoms): 84 to 86 s each on one H100.", "r²SCAN relaxation of one of the parted halves, in our DFT code, 2 runs (64 to 75 atoms): 178 to 536 s each on 16 vCPUs (AMD EPYC, Intel Xeon).", "r²SCAN single point, in our DFT code, in which at least one calculation stopped for want of memory: 720 s on 16 vCPUs (Intel Xeon).", "r²SCAN single point, in our DFT code (75 atoms): 1,145 s on 32 vCPUs (Intel Xeon).", "PBEsol relaxation of a bulk crystal, in our DFT code (2 atoms): 10 s on 8 vCPUs (AMD EPYC).", "PBEsol relaxation of a bulk crystal, in our DFT code (8 atoms): 11 s on 16 vCPUs (AMD EPYC).", "PBEsol single point, in our DFT code, in which at least one calculation stopped for want of memory, 2 runs: 339 to 1,305 s each on 16 vCPUs (Intel Xeon).", "PBEsol single point, in our DFT code (75 atoms): 368 s on 32 vCPUs (AMD EPYC).", "RPBE relaxation of a bulk crystal, in our DFT code (2 atoms): 11 s on 8 vCPUs (AMD EPYC).", "RPBE relaxation of a bulk crystal, in our DFT code (8 atoms): 18 s on 16 vCPUs (Intel Xeon 6975P-C).", "RPBE single point, in our DFT code, in which at least one calculation stopped for want of memory: 238 s on 16 vCPUs (AMD EPYC).", "RPBE single point, in our DFT code (75 atoms): 663 s on 32 vCPUs (Intel Xeon).", "r²SCAN single point, in our DFT code (64 atoms): 678 s on 16 vCPUs (AMD EPYC).", "PBEsol single point, in our DFT code, 2 runs (64 to 139 atoms): 21 to 45 s each on one H100.", "RPBE single point, in our DFT code (64 atoms): 1,130 s on 16 vCPUs (Intel Xeon).", "RPBE single point, in our DFT code (139 atoms): 51 s on one H100.", "r²SCAN transmission in our DFT code, 4 runs (310 atoms): 300 to 1,527 s each on one H100.", "PBEsol transmission in our DFT code, 2 runs (310 atoms): 239 to 1,343 s each on one H100.", "LAK transmission in our DFT code, 2 runs (310 atoms): 297 to 1,812 s each on one H100.", "transmission in our DFT code, with no result as it ran out of memory: 179 s on one H100.", "PBEsol+SOC transmission in our DFT code, in which at least one calculation stopped for want of memory, 2 runs: 9 to 12 s each on 32 vCPUs (Intel Xeon).", "PBEsol+SOC transmission in our DFT code (310 atoms): 1,935 s on one H100.", "transmission in our DFT code, with no result as it passed its time limit: 7,204 s on one H100."]}